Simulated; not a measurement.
{"formula": "LaSbS2Br2", "space_group": "P2_1/c", "property": "point defect", "of": {"defect": "Zr on La's site", "site": ["La", "4e", 0.3775, 0.6239, 0.256]}, "method": {"name": "HSE06 supercell at one k-point, with the atoms held where r²SCAN+rVV10 left them after a search in PBEsol, and corrected for its size", "program": "VASP 6.6.1, with our DFT code for the band gap and the permittivities, and pydefect 0.10.1 for the correction"}, "notes": ["Charges from +1 to −1 were calculated, in a supercell of 96 atoms whose images lie 12.7 Å apart. There, at one mean-value k-point, away from Γ, VASP relaxed twelve defect structures with PBEsol, and then, with r²SCAN+rVV10, the best at each charge that the defect held. A relaxation stops, often at its first step in the second functional, once it is predicted to gain under 4 meV more in the first or 8 meV in the second, and that gain is counted. One that runs out of steps may have up to 50 meV left. The size correction (after Kumagai and Oba) uses a static permittivity of 9.7 to 13.4 by axis. Of two sites it is on the one that is lowest at a charge of +1, by 0.03 eV in PBEsol. Its other charges were started only there, and on another site its levels may differ.", "Where Zr has a partly filled d or f shell, its levels are less sure, since its structures and spins come from semilocal functionals, and a hybrid too can misplace such a shell.", "Only the nearest neighbours are listed, so longer bonds may be left out.", "The remaining notes are on the crystal's structure and ground state.", "The gap in r²SCAN+rVV10 is typically 20 to 30% too narrow, by our tests."], "caution": "Some of these results are doubtful; see the notes after them.", "structure": {"cell": {"a": 8.796, "b": 9.226, "c": 17.235, "beta": 104.43}, "sites": [["La", "4e", 0.1125, 0.1307, 0.2354], ["La", "4e", 0.3775, 0.6239, 0.256], ["Sb", "4e", 0.2277, 0.6584, 0.9462], ["Sb", "4e", 0.2328, 0.0464, 0.9569], ["S", "4e", 0.0287, 0.6498, 0.4492], ["S", "4e", 0.1613, 0.6699, 0.8017], ["S", "4e", 0.1644, 0.0703, 0.8121], ["S", "4e", 0.4262, 0.6481, 0.4483], ["Br", "4e", 0.0532, 0.617, 0.1261], ["Br", "4e", 0.3375, 0.5668, 0.6573], ["Br", "4e", 0.3419, 0.1801, 0.6647], ["Br", "4e", 0.4223, 0.1208, 0.3685]], "relaxed_in": "r²SCAN+rVV10", "starting_structure": "a measured one from the Crystallography Open Database"}, "values": {"host_band_gap_eV": 2.99, "stable_charges": [1, 0, -1], "transition_levels": [{"charges": "+1/0", "above_valence_band_eV": 2.11, "below_conduction_band_eV": 0.88}, {"charges": "0/-1", "above_valence_band_eV": 2.75, "below_conduction_band_eV": 0.24}]}, "ground_state": {"method": "r²SCAN+rVV10", "program": "our DFT code", "energy_above_hull_meV_per_atom": 0, "magnetic_order": "none"}, "notes_on_the_results": {"notes": ["VASP then ran HSE06 on three of the defect's structures and on the perfect cell, with the atoms held. Those are the states that were stable in r²SCAN or might become so, with any other spin that lay lowest in PBEsol but that neither of the two could hold, and the hybrid hasn't tested any other charge. The valence-band top is the perfect cell's highest level, moved by r²SCAN's step from its k-point to the true top, and the gap of 3.0 eV is HSE06's by our DFT code. These values leave out spin–orbit coupling, which narrows the ground state's gap by 0.07 eV.", "As the Fermi level rises through the gap, the defect's charge goes from +1 to 0, then −1. (+1/0) lies 2.11 eV above the valence-band top and 0.88 eV below the conduction-band bottom. (0/−1) lies 2.75 eV above the valence-band top and 0.24 eV below the conduction-band bottom.", "Counting from the valence-band top, the study from r²SCAN+rVV10's energies, in the same gap, has (+1/0) at 2.13 eV; (0/−1) at 2.53 eV.", "At a charge of +1, it has 3 S at 2.56 to 2.80 Å and 5 Br at 2.77 to 3.21 Å, where La had 3 S at 2.93 to 3.24 Å and 6 Br at 3.09 to 3.30 Å (of which 1 Br is now 3.98 Å away), and lies 0.4 Å off the site. At a charge of 0, with one unpaired electron and 91% of the atoms' spin on one Zr, it has 3 S at 2.66 to 2.84 Å and 5 Br at 2.88 to 3.13 Å, where La had 3 S at 2.93 to 3.24 Å and 6 Br at 3.09 to 3.30 Å (of which 1 Br is now 4.00 Å away), and lies 0.4 Å off the site. At a charge of −1, it has 3 S at 2.52 to 2.65 Å and 4 Br at 2.81 to 3.09 Å, where La had 3 S at 2.93 to 3.24 Å and 6 Br at 3.09 to 3.30 Å (of which 2 Br are now 3.86 to 3.96 Å away), and lies 0.7 Å off the site, and one Br atom has moved 0.9 Å towards the defect's site.", "In the study in r²SCAN, the last electron at a charge of −1 is bound hardly more deeply, if at all, than one that traps itself in the perfect crystal, which gains 0.49 eV with its self-interaction avoided. So it may belong or pass to the host, and that charge may not be stable. HSE06 often makes so wide a gap too narrow, by a few tenths of an eV or, in the widest, by over 2 eV, so levels may lie further from one edge or both than is given, and one just inside the true gap may be missed."], "on_the_method": {"known_error": "Twenty donors' levels were 0.13 eV from measured ones on average, but the eight deeper than 0.1 eV were 0.3 off and the worst 1.2."}}, "run_times": {"this_property": ["Our DFT code, r²SCAN single point, 2 runs (48 atoms): 24 s (36 k-points) and 37 s (12 k-points) on 16 vCPUs.", "Our DFT code, r²SCAN single point with band energies, 2 runs (48 atoms, 12 k-points): 36 s (bands at 38 k-points) and 37 s (bands at 37 k-points) on 16 vCPUs (AMD EPYC).", "Our DFT code, HSE06 single point with band energies (48 atoms, 4 k-points, bands at 3 k-points): 15 min on 32 vCPUs (Intel Xeon).", "Our DFT code, r²SCAN single point with band energies (48 atoms, 16 k-points, bands at 4 k-points): 39 s on 16 vCPUs (Intel Xeon).", "Our DFT code, r²SCAN DFPT Γ-point phonons, permittivity and Born charges with their ground state (48 atoms, 12 k-points, further k-points of its own for the field's response): 15 min on 16 vCPUs (Intel Xeon).", "pydefect, finite-size charge corrections, 13 runs: 2 to 3 s each on 4 vCPUs (AMD EPYC), summing to 33 s.", "Its runs, timed or not, include those on the perfect crystal, and the semilocal search for the defect's structures."]}}